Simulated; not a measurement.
{"formula": "Cu2O3", "space_group": "Fdd2", "property": "point defect", "of": {"defect": "O vacancy", "site": ["O", "16b", 0.018, 0.3318, 0.1223]}, "method": {"name": "DD-RSH-CAM supercell at one k-point, with the atoms held where r²SCAN left them after a search in PBEsol, and corrected for its size", "program": "VASP 6.6.1, with our DFT code for the band gap and the permittivities, and pydefect 0.10.1 for the correction", "known_error": "Seven anion vacancies' levels were 0.2 eV from measured ones on average."}, "caution": "Some of these results are doubtful; see the notes after them.", "structure": {"cell": {"a": 9.577, "b": 11.875, "c": 3.446}, "sites": [["Cu", "16b", 0.1165, 0.2031, 0], ["O", "8a", 0, 0, 0.0763], ["O", "16b", 0.018, 0.3318, 0.1223]], "relaxed_in": "r²SCAN", "starting_structure": "a calculated one from the Alexandria database"}, "values": {}, "ground_state": {"method": "r²SCAN", "program": "our DFT code", "energy_above_hull_meV_per_atom": 73, "magnetic_order": "none"}, "notes_on_the_results": {"notes": ["Those differ slightly, which adds to the error of any difference between the runs, and can by itself fail a check.", "Charges from +2 to 0 were calculated, in a supercell of 80 atoms whose images lie 9.6 Å apart. There, at one mean-value k-point, away from Γ, VASP relaxed seven defect structures with PBEsol, and then, with r²SCAN, the best at each charge that the defect held. A relaxation stops, often at its first step in the second functional, once it is predicted to gain under 4 meV more in the first or 8 meV in the second, and that gain is counted. One that runs out of steps may have up to 50 meV left. The size correction (after Kumagai and Oba) uses a static permittivity of 11.3 to 17.8 by axis, from our DFT code's perturbation theory with r²SCAN. That functional gives this crystal a direct gap of only 0.42 eV, so the permittivity is a rough one, from a coarse k-mesh that avoids the points of high symmetry. Of two sites it is on the one that is lowest at a charge of +2, by 1.17 eV in PBEsol. Its other charges were started only there, and on another site its levels may differ.", "VASP then ran DD-RSH-CAM on three of the defect's structures and on the perfect cell, with the atoms held. Those are the states that were stable in r²SCAN or might become so, and the hybrid hasn't tested any other charge. The valence-band top is the perfect cell's highest level, moved by r²SCAN's step from its k-point to the true top, and the gap of 1.9 eV is DD-RSH-CAM's by our DFT code. DD-RSH-CAM's share of exact exchange falls from 100% at short range to 7% at long range, which is the inverse of the crystal's electronic permittivity, and is half way between at 0.3 Å. In our tests DD-RSH-CAM gives Cu₂O its measured gap, but makes those of CuCl, CuBr and CuI 0.5 to 0.8 eV too wide.", "Its levels in DD-RSH-CAM aren't settled, since not every run finished soundly.", "Counting from the valence-band top, the study from r²SCAN's energies, in HSE06's gap of 1.5 eV, has (+2/+1) at 1.17 eV; (+1/0) at 1.54 eV. That puts (+2/+1) 0.37 eV and (+1/0) 0.01 eV below HSE06's conduction-band bottom.", "These further numbers aren't settled. By DD-RSH-CAM's own states, at +2 and 0, (+2/0) lies 0.42 eV below the conduction-band bottom. The energy of so spread an electron depends on the cell. At its one k-point, the perfect crystal's lowest empty level lies 0.09 eV above the conduction-band bottom, and the electron gains up to 0.14 eV by exchange with itself.", "The remaining notes are on the crystal's structure and ground state.", "In r²SCAN, a gap as narrow as this crystal's is often half the real one, or less."]}, "run_times": {"this_property": ["Our DFT code, r²SCAN DFPT permittivity and Born charges with their ground state (10 atoms, 384 k-points, further k-points of its own for the field's response): 31 s on 16 vCPUs (AMD EPYC).", "Our DFT code, RPA@r²SCAN dielectric matrix at one q-point with its ground state (10 atoms, 5 k-points, 880 empty bands, 150 eV screening cutoff): 17 s on 4 vCPUs (Intel Xeon).", "Our DFT code, DD-RSH-CAM single point (10 atoms, 192 k-points): 59 s on 16 vCPUs (Intel Xeon).", "Our DFT code, DD-RSH-CAM's screened stand-in single point with band energies (10 atoms, 192 k-points, bands at 3 k-points): 2.2 min on 16 vCPUs (Intel Xeon).", "Our DFT code, r²SCAN single point (10 atoms, 160 k-points): 12 s on 4 vCPUs (Intel Xeon).", "Our DFT code, HSE06 single point with band energies (10 atoms, 192 k-points, bands at 3 k-points): 3.2 min on 16 vCPUs (Intel Xeon).", "Our DFT code, r²SCAN single point with band energies (10 atoms, 192 k-points, bands at 4 k-points): 13 s on 4 vCPUs (Intel Xeon).", "Our DFT code, r²SCAN DFPT permittivity and Born charges with their ground state (10 atoms, 81 k-points): 12 min on 4 vCPUs (Intel Xeon).", "Our DFT code, r²SCAN DFPT Γ-point phonons with their ground state (10 atoms, 81 k-points): 15 min on 16 vCPUs (AMD EPYC).", "pydefect, finite-size charge corrections, 8 runs: 1 to 2 s each on 4 vCPUs, summing to 15 s.", "Its runs, timed or not, include those on the perfect crystal, and the semilocal search for the defect's structures."]}}